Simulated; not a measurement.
{"material": "amorphous Al₀.₅Zr₀.₅O₁.₅N₀.₁₇ on 4H-SiC", "family": "amorphous insulators on GaN and silicon carbide", "design": {"channel": "4H-SiC", "host": "Zr", "guest": "Al", "share": 0.5, "nitrogen": 0.1}, "what": "one periodic stack of amorphous Al₀.₅Zr₀.₅O₁.₅N₀.₁₇ and 4H-SiC(0001), with two interfaces", "formula": "Al20Zr20C120H24N8O70Si120", "method": "Quenched from the melt with the learned potential PET-MAD, and partly relaxed in r²SCAN with the channel's inner planes held. The barriers use this stack's line-up, HSE06 edges for the channel, and dielectric-dependent PBE0 edges for the vibrating glass. The channel is two mirrored halves, whose backs are capped with hydrogen and face each other across a gap.", "check_against_measurements": {"summary": "Barriers for holes were compared with 18 photoemission values from three groups, mostly of simple oxides on GaN. A change of insulator within one group's values was 0.63 eV off, against 1.03 eV for predicting no change, but among the metal oxides alone it was hardly better than predicting no change. Barriers for electrons failed the same check (1.6 eV off, no better than no change), and oxynitrides, the interface's own dipole and the other properties are unchecked.", "properties": {"barrier for holes": {"bar": "missed, with an error in a change of 0.63 eV, where 0.5 was allowed and predicting no change gives 1.03", "least_change_taken_as_resolved": "0.65 eV"}}, "failed": {"barrier for electrons": "an error in a change of 1.63 eV, against a bar of 0.50 and 1.60 for predicting no change"}}, "known_limit": "Against 12 measured cases on GaN and SiC, ten of this method's conduction edges were within about 0.8 eV, as often high as low. MgO's was about 3 eV too low, and that of an oxide of Al and Ti 1.5 eV too high. So a change in the barrier for electrons between insulators was no better than predicting none.", "caveats": ["By our own rule, a cell is partly crystallised if its cations' strongest Bragg peak is over half a perfect crystal's. Glassy ones have 0.15 to 0.4 of it, and some lie between.", "The hybrid's gaps of these glasses can miss those of real films by about 2 eV either way. Silica's is 9.9 eV against a measured 8.9 (Afanas'ev and Stesmans, 2000), and MgO's barriers on GaN are 2.3 eV for holes and 0.1 for electrons, against a measured 1.2 and 2.8 (Supardan and colleagues, 2019)."], "against_photoemission": "This very pair wasn't compared. In the check's Al₂O₃ on 4H-SiC, the insulator's conduction edge over the channel's valence edge is 0.82 eV below one group's measured value, and the barrier for holes is 0.71 eV above one group's measured value. In the check's Al₂Hf₂O₇ on 4H-SiC, the insulator's conduction edge over the channel's valence edge is 0.24 eV below one group's measured value, and the barrier for holes is 1.01 eV above one group's measured value. Nitrogen moves the valence edge, and this design may miss by another amount.", "quench_ps": 13.8, "partly_crystallised": false, "strongest_bragg_peak_of_the_cations": 0.183, "barriers_ev": {"electrons": 0.485, "holes": 1.743}, "r2scan_gap_at_one_k_point_ev": 2.645, "largest_force_left_ev_angstrom": 0.108, "structure_from_learned_potential": {"lattice_angstrom": [[9.228, 5.328, 0.0], [-9.228, 5.328, 0.0], [0.0, 0.0, 44.103]], "sites_fractional": [["Si", 0.0014, 0.5017, 0.6212], ["Si", 0.1696, 0.8386, 0.6225], ["Si", 0.0022, 0.0004, 0.6223], ["Si", 0.1688, 0.3379, 0.621], ["Si", 0.3335, 0.6678, 0.6202], ["Si", 0.3397, 0.1728, 0.6214], ["Si", 0.5065, 0.5016, 0.6227], ["Si", 0.669, 0.8374, 0.6213], ["Si", 0.5019, 0.0035, 0.6207], ["Si", 0.6717, 0.3368, 0.6216], ["Si", 0.8359, 0.6688, 0.6212], ["Si", 0.8376, 0.171, 0.6218], ["C", 0.1673, 0.6703, 0.6074], ["C", 0.3354, 0.0036, 0.6074], ["C", 0.1697, 0.1699, 0.6082], ["C", 0.3379, 0.5022, 0.6076], ["C", 0.5005, 0.8356, 0.6072], ["C", 0.5048, 0.3363, 0.6068], ["C", 0.6683, 0.6699, 0.6074], ["C", 0.8372, 0.0039, 0.6077], ["C", 0.6698, 0.1684, 0.6074], ["C", 0.8365, 0.502, 0.6067], ["C", 0.0034, 0.8357, 0.6073], ["C", 0.0024, 0.3358, 0.6068], ["Si", 0.1661, 0.6674, 0.5644], ["Si", 0.3335, 0.0007, 0.5644], ["Si", 0.1671, 0.1672, 0.5647], ["Si", 0.3345, 0.5002, 0.5645], ["Si", 0.5001, 0.8337, 0.5642], ["Si", 0.5009, 0.3339, 0.5644], ["Si", 0.6666, 0.667, 0.5646], ["Si", 0.8342, 0.0008, 0.5646], ["Si", 0.6672, 0.167, 0.5644], ["Si", 0.8338, 0.5002, 0.5643], ["Si", 0.0006, 0.8336, 0.5645], ["Si", 0.0001, 0.3335, 0.5642], ["C", 0.1667, 0.5, 0.5501], ["C", 0.3333, 0.8333, 0.5501], ["C", 0.1667, 1.0, 0.5501], ["C", 0.3333, 0.3333, 0.5501], ["C", 0.5, 0.6667, 0.5501], ["C", 0.5, 0.1667, 0.5501], ["C", 0.6667, 0.5, 0.5501], ["C", 0.8333, 0.8333, 0.5501], ["C", 0.6667, 1.0, 0.5501], ["C", 0.8333, 0.3333, 0.5501], ["C", 0.0, 0.6667, 0.5501], ["C", 0.0, 0.1667, 0.5501], ["Si", 0.1667, 0.5, 0.5072], ["Si", 0.3333, 0.8333, 0.5072], ["Si", 0.1667, 1.0, 0.5072], ["Si", 0.3333, 0.3333, 0.5072], ["Si", 0.5, 0.6667, 0.5072], ["Si", 0.5, 0.1667, 0.5072], ["Si", 0.6667, 0.5, 0.5072], ["Si", 0.8333, 0.8333, 0.5072], ["Si", 0.6667, 1.0, 0.5072], ["Si", 0.8333, 0.3333, 0.5072], ["Si", 0.0, 0.6667, 0.5072], ["Si", 0.0, 0.1667, 0.5072], ["C", 0.1667, 0.6667, 0.4929], ["C", 0.3333, 0.0, 0.4929], ["C", 0.1667, 0.1667, 0.4929], ["C", 0.3333, 0.5, 0.4929], ["C", 0.5, 0.8333, 0.4929], ["C", 0.5, 0.3333, 0.4929], ["C", 0.6667, 0.6667, 0.4929], ["C", 0.8333, 0.0, 0.4929], ["C", 0.6667, 0.1667, 0.4929], ["C", 0.8333, 0.5, 0.4929], ["C", 0.0, 0.8333, 0.4929], ["C", 0.0, 0.3333, 0.4929], ["Si", 0.1667, 0.6667, 0.4501], ["Si", 0.3333, 0.0, 0.4501], ["Si", 0.1667, 0.1667, 0.4501], ["Si", 0.3333, 0.5, 0.4501], ["Si", 0.5, 0.8333, 0.4501], ["Si", 0.5, 0.3333, 0.4501], ["Si", 0.6667, 0.6667, 0.4501], ["Si", 0.8333, 0.0, 0.4501], ["Si", 0.6667, 0.1667, 0.4501], ["Si", 0.8333, 0.5, 0.4501], ["Si", 0.0, 0.8333, 0.4501], ["Si", 0.0, 0.3333, 0.4501], ["C", 1.0, 0.5, 0.436], ["C", 0.1667, 0.8333, 0.436], ["C", 0.0, 0.0, 0.436], ["C", 0.1667, 0.3333, 0.436], ["C", 0.3333, 0.6667, 0.436], ["C", 0.3333, 0.1667, 0.436], ["C", 0.5, 0.5, 0.436], ["C", 0.6667, 0.8333, 0.436], ["C", 0.5, 1.0, 0.436], ["C", 0.6667, 0.3333, 0.436], ["C", 0.8333, 0.6667, 0.436], ["C", 0.8333, 0.1667, 0.436], ["Si", 1.0, 0.5, 0.393], ["Si", 0.1667, 0.8333, 0.393], ["Si", 0.0, 0.0, 0.393], ["Si", 0.1667, 0.3333, 0.393], ["Si", 0.3333, 0.6667, 0.393], ["Si", 0.3333, 0.1667, 0.393], ["Si", 0.5, 0.5, 0.393], ["Si", 0.6667, 0.8333, 0.393], ["Si", 0.5, 1.0, 0.393], ["Si", 0.6667, 0.3333, 0.393], ["Si", 0.8333, 0.6667, 0.393], ["Si", 0.8333, 0.1667, 0.393], ["C", 0.1667, 0.6667, 0.3787], ["C", 0.3333, 0.0, 0.3787], ["C", 0.1667, 0.1667, 0.3787], ["C", 0.3333, 0.5, 0.3787], ["C", 0.5, 0.8333, 0.3787], ["C", 0.5, 0.3333, 0.3787], ["C", 0.6667, 0.6667, 0.3787], ["C", 0.8333, 0.0, 0.3787], ["C", 0.6667, 0.1667, 0.3787], ["C", 0.8333, 0.5, 0.3787], ["C", 0.0, 0.8333, 0.3787], ["C", 0.0, 0.3333, 0.3787], ["H", 0.1667, 0.6667, 0.3544], ["H", 0.3333, 0.0, 0.3544], ["H", 0.1667, 0.1667, 0.3544], ["H", 0.3333, 0.5, 0.3544], ["H", 0.5, 0.8333, 0.3544], ["H", 0.5, 0.3333, 0.3544], ["H", 0.6667, 0.6667, 0.3544], ["H", 0.8333, 0.0, 0.3544], ["H", 0.6667, 0.1667, 0.3544], ["H", 0.8333, 0.5, 0.3544], ["H", 0.0, 0.8333, 0.3544], ["H", 0.0, 0.3333, 0.3544], ["Si", 0.9954, 0.5006, 0.9996], ["Si", 0.1608, 0.8276, 0.9991], ["Si", 0.9966, 0.9988, 0.9997], ["Si", 0.1589, 0.3298, 0.002], ["Si", 0.3318, 0.6671, 0.9988], ["Si", 0.3226, 0.1582, 0.9996], ["Si", 0.4974, 0.5028, 0.0032], ["Si", 0.6641, 0.8375, 0.0005], ["Si", 0.4951, 0.0011, 0.999], ["Si", 0.6565, 0.3313, 0.9988], ["Si", 0.8283, 0.6641, 0.9991], ["Si", 0.8293, 0.1728, 0.9995], ["C", 0.1639, 0.6653, 0.0136], ["C", 0.327, 0.9956, 0.014], ["C", 0.1612, 0.1632, 0.0144], ["C", 0.3281, 0.4991, 0.0149], ["C", 0.4975, 0.835, 0.0141], ["C", 0.4912, 0.3293, 0.0139], ["C", 0.667, 0.6708, 0.0146], ["C", 0.8322, 0.0035, 0.0132], ["C", 0.6608, 0.1677, 0.0137], ["C", 0.8259, 0.4972, 0.0134], ["C", 0.9955, 0.8309, 0.0135], ["C", 0.9958, 0.3352, 0.0148], ["Si", 0.1665, 0.6667, 0.0567], ["Si", 0.3322, 0.9989, 0.0568], ["Si", 0.1659, 0.1657, 0.0573], ["Si", 0.3322, 0.5002, 0.0574], ["Si", 0.4995, 0.8338, 0.0568], ["Si", 0.4983, 0.3318, 0.0571], ["Si", 0.6675, 0.668, 0.0574], ["Si", 0.8334, 0.0008, 0.0568], ["Si", 0.6656, 0.1671, 0.0567], ["Si", 0.8318, 0.4992, 0.0566], ["Si", 0.9992, 0.8327, 0.0567], ["Si", 0.9991, 0.3339, 0.0573], ["C", 0.1667, 0.5, 0.0712], ["C", 0.3333, 0.8333, 0.0712], ["C", 0.1667, 1.0, 0.0712], ["C", 0.3333, 0.3333, 0.0712], ["C", 0.5, 0.6667, 0.0712], ["C", 0.5, 0.1667, 0.0712], ["C", 0.6667, 0.5, 0.0712], ["C", 0.8333, 0.8333, 0.0712], ["C", 0.6667, 1.0, 0.0712], ["C", 0.8333, 0.3333, 0.0712], ["C", 0.0, 0.6667, 0.0712], ["C", 0.0, 0.1667, 0.0712], ["Si", 0.1667, 0.5, 0.1142], ["Si", 0.3333, 0.8333, 0.1142], ["Si", 0.1667, 1.0, 0.1142], ["Si", 0.3333, 0.3333, 0.1142], ["Si", 0.5, 0.6667, 0.1142], ["Si", 0.5, 0.1667, 0.1142], ["Si", 0.6667, 0.5, 0.1142], ["Si", 0.8333, 0.8333, 0.1142], ["Si", 0.6667, 1.0, 0.1142], ["Si", 0.8333, 0.3333, 0.1142], ["Si", 0.0, 0.6667, 0.1142], ["Si", 0.0, 0.1667, 0.1142], ["C", 0.1667, 0.6667, 0.1285], ["C", 0.3333, 0.0, 0.1285], ["C", 0.1667, 0.1667, 0.1285], ["C", 0.3333, 0.5, 0.1285], ["C", 0.5, 0.8333, 0.1285], ["C", 0.5, 0.3333, 0.1285], ["C", 0.6667, 0.6667, 0.1285], ["C", 0.8333, 0.0, 0.1285], ["C", 0.6667, 0.1667, 0.1285], ["C", 0.8333, 0.5, 0.1285], ["C", 0.0, 0.8333, 0.1285], ["C", 0.0, 0.3333, 0.1285], ["Si", 0.1667, 0.6667, 0.1713], ["Si", 0.3333, 0.0, 0.1713], ["Si", 0.1667, 0.1667, 0.1713], ["Si", 0.3333, 0.5, 0.1713], ["Si", 0.5, 0.8333, 0.1713], ["Si", 0.5, 0.3333, 0.1713], ["Si", 0.6667, 0.6667, 0.1713], ["Si", 0.8333, 0.0, 0.1713], ["Si", 0.6667, 0.1667, 0.1713], ["Si", 0.8333, 0.5, 0.1713], ["Si", 0.0, 0.8333, 0.1713], ["Si", 0.0, 0.3333, 0.1713], ["C", 1.0, 0.5, 0.1854], ["C", 0.1667, 0.8333, 0.1854], ["C", 0.0, 0.0, 0.1854], ["C", 0.1667, 0.3333, 0.1854], ["C", 0.3333, 0.6667, 0.1854], ["C", 0.3333, 0.1667, 0.1854], ["C", 0.5, 0.5, 0.1854], ["C", 0.6667, 0.8333, 0.1854], ["C", 0.5, 1.0, 0.1854], ["C", 0.6667, 0.3333, 0.1854], ["C", 0.8333, 0.6667, 0.1854], ["C", 0.8333, 0.1667, 0.1854], ["Si", 1.0, 0.5, 0.2284], ["Si", 0.1667, 0.8333, 0.2284], ["Si", 0.0, 0.0, 0.2284], ["Si", 0.1667, 0.3333, 0.2284], ["Si", 0.3333, 0.6667, 0.2284], ["Si", 0.3333, 0.1667, 0.2284], ["Si", 0.5, 0.5, 0.2284], ["Si", 0.6667, 0.8333, 0.2284], ["Si", 0.5, 1.0, 0.2284], ["Si", 0.6667, 0.3333, 0.2284], ["Si", 0.8333, 0.6667, 0.2284], ["Si", 0.8333, 0.1667, 0.2284], ["C", 0.1667, 0.6667, 0.2427], ["C", 0.3333, 0.0, 0.2427], ["C", 0.1667, 0.1667, 0.2427], ["C", 0.3333, 0.5, 0.2427], ["C", 0.5, 0.8333, 0.2427], ["C", 0.5, 0.3333, 0.2427], ["C", 0.6667, 0.6667, 0.2427], ["C", 0.8333, 0.0, 0.2427], ["C", 0.6667, 0.1667, 0.2427], ["C", 0.8333, 0.5, 0.2427], ["C", 0.0, 0.8333, 0.2427], ["C", 0.0, 0.3333, 0.2427], ["H", 0.1667, 0.6667, 0.2669], ["H", 0.3333, 0.0, 0.2669], ["H", 0.1667, 0.1667, 0.2669], ["H", 0.3333, 0.5, 0.2669], ["H", 0.5, 0.8333, 0.2669], ["H", 0.5, 0.3333, 0.2669], ["H", 0.6667, 0.6667, 0.2669], ["H", 0.8333, 0.0, 0.2669], ["H", 0.6667, 0.1667, 0.2669], ["H", 0.8333, 0.5, 0.2669], ["H", 0.0, 0.8333, 0.2669], ["H", 0.0, 0.3333, 0.2669], ["Al", 0.4526, 0.1864, 0.8433], ["O", 0.1732, 0.468, 0.7637], ["Zr", 0.1129, 0.0978, 0.7465], ["Zr", 0.5254, 0.1851, 0.689], ["O", 0.6551, 0.8717, 0.7935], ["O", 0.3938, 0.9964, 0.7169], ["Al", 0.6943, 0.5284, 0.6808], ["Al", 0.2064, 0.8575, 0.7887], ["Al", 0.3239, 0.459, 0.77], ["O", 0.6375, 0.4639, 0.7825], ["O", 0.6709, 0.2109, 0.9093], ["O", 0.181, 0.7831, 0.8249], ["O", 0.4042, 0.5403, 0.8046], ["N", 0.6935, 0.1576, 0.71], ["O", 0.8317, 0.6622, 0.6575], ["O", 0.0031, 0.9917, 0.9616], ["Zr", 0.8772, 0.715, 0.8651], ["O", 0.316, 0.2858, 0.7639], ["O", 0.186, 0.6627, 0.7058], ["O", 0.5071, 0.5211, 0.9666], ["O", 0.1795, 0.8551, 0.6603], ["O", 0.8406, 0.1804, 0.6596], ["O", 0.1738, 0.3539, 0.6587], ["O", 0.5204, 0.8478, 0.9064], ["O", 0.5359, 0.3233, 0.8701], ["O", 0.9561, 0.4087, 0.9072], ["Zr", 0.0038, 0.5969, 0.7308], ["O", 0.4019, 0.9367, 0.7833], ["Al", 0.2192, 0.9047, 0.8713], ["O", 0.9018, 0.4015, 0.7619], ["O", 0.1331, 0.2639, 0.7216], ["Zr", 0.7483, 0.0022, 0.6909], ["O", 0.7162, 0.6942, 0.8366], ["Zr", 0.6461, 0.6693, 0.7926], ["O", 0.4862, 0.3376, 0.712], ["Zr", 0.9871, 0.6299, 0.9277], ["Al", 0.4946, 0.8401, 0.9454], ["O", 0.8086, 0.4869, 0.7068], ["Al", 0.8319, 0.7842, 0.7258], ["O", 0.6433, 0.6874, 0.9147], ["Zr", 0.3406, 0.3461, 0.8779], ["O", 0.9527, 0.0538, 0.8198], ["O", 0.233, 0.4586, 0.9016], ["Al", 0.5087, 0.6502, 0.7163], ["N", 0.492, 0.0023, 0.9598], ["Al", 0.0728, 0.388, 0.8787], ["O", 0.1015, 0.7136, 0.8817], ["O", 0.1119, 0.2394, 0.8707], ["O", 0.1554, 0.5135, 0.8467], ["Al", 0.5034, 0.3564, 0.7532], ["N", 0.3463, 0.6698, 0.9602], ["O", 0.0931, 0.724, 0.7645], ["Al", 0.3379, 0.5851, 0.8356], ["Al", 0.8352, 0.2316, 0.9259], ["Al", 0.0241, 0.3304, 0.7455], ["N", 0.5382, 0.8429, 0.7163], ["Al", 0.8254, 0.0397, 0.7904], ["O", 0.8808, 0.9668, 0.7178], ["Zr", 0.3146, 0.4744, 0.942], ["O", 0.8312, 0.1933, 0.9636], ["O", 0.8161, 0.8744, 0.8806], ["N", 0.8766, 0.5351, 0.8402], ["O", 0.8114, 0.7689, 0.765], ["O", 0.1425, 0.8195, 0.9612], ["Al", 0.8423, 0.3494, 0.6843], ["Zr", 0.7335, 0.3392, 0.7887], ["Zr", 0.8967, 0.0862, 0.8642], ["O", 0.675, 0.6581, 0.706], ["O", 0.6842, 0.9861, 0.8516], ["Zr", 0.2934, 0.3073, 0.6904], ["O", 0.9883, 0.838, 0.9167], ["Zr", 0.5344, 0.9705, 0.821], ["O", 0.0058, 0.9935, 0.6592], ["O", 0.3366, 0.516, 0.7019], ["O", 0.4392, 0.5519, 0.8635], ["Zr", 0.3667, 0.8301, 0.6897], ["O", 0.4375, 0.771, 0.8405], ["N", 0.8023, 0.5479, 0.9003], ["O", 0.301, 0.1245, 0.9623], ["O", 0.99, 0.5135, 0.9628], ["O", 0.8203, 0.6549, 0.961], ["N", 0.6799, 0.3393, 0.6606], ["O", 0.6682, 0.8554, 0.6579], ["O", 0.5635, 0.226, 0.7589], ["Zr", 0.7593, 0.367, 0.871], ["O", 0.6174, 0.2157, 0.8273], ["Zr", 0.8262, 0.886, 0.9288], ["O", 0.4967, 0.5641, 0.752], ["Al", 0.0829, 0.9182, 0.6836], ["O", 0.2954, 0.1969, 0.8371], ["O", 0.154, 0.9979, 0.7876], ["Zr", 0.5875, 0.7746, 0.8738], ["O", 0.0028, 0.397, 0.7087], ["O", 0.6653, 0.8541, 0.9625], ["O", 0.1541, 0.324, 0.965], ["O", 0.0049, 0.4868, 0.6585], ["O", 0.2755, 0.0083, 0.9082], ["Al", 0.1477, 0.9679, 0.9407], ["Al", 0.0744, 0.6229, 0.8432], ["O", 0.5165, 0.4892, 0.6597], ["Zr", 0.5583, 0.0269, 0.746], ["O", 0.9607, 0.1524, 0.7642], ["Al", 0.1672, 0.5065, 0.6823], ["O", 0.8654, 0.0887, 0.9123], ["O", 0.6296, 0.3311, 0.9612], ["O", 0.8898, 0.2725, 0.8595], ["O", 0.194, 0.0751, 0.7075], ["O", 0.9897, 0.7869, 0.7128], ["O", 0.0739, 0.9256, 0.8544], ["N", 0.4194, 0.3565, 0.9195], ["O", 0.4939, 0.0039, 0.6587], ["Al", 0.1225, 0.0522, 0.8237], ["O", 0.3518, 0.1839, 0.659], ["Zr", 0.6301, 0.5037, 0.9315], ["Zr", 0.4777, 0.1448, 0.9316], ["O", 0.3926, 0.0051, 0.8526], ["O", 0.3163, 0.6633, 0.6573], ["O", 0.7096, 0.1195, 0.7864]]}, "structure_after_r2scan": {"lattice_angstrom": [[9.228, 5.328, 0.0], [-9.228, 5.328, 0.0], [0.0, 0.0, 44.103]], "sites_fractional": [["Si", 0.0012, 0.4989, 0.6212], ["Si", 0.169, 0.8356, 0.6222], ["Si", 0.0011, 0.9971, 0.6224], ["Si", 0.1685, 0.3351, 0.6208], ["Si", 0.3329, 0.6646, 0.6199], ["Si", 0.3393, 0.1698, 0.6213], ["Si", 0.5059, 0.4987, 0.6226], ["Si", 0.6683, 0.8345, 0.6211], ["Si", 0.501, 0.0004, 0.6205], ["Si", 0.6712, 0.3337, 0.6217], ["Si", 0.8351, 0.6656, 0.6212], ["Si", 0.8376, 0.1681, 0.6215], ["C", 0.1669, 0.6677, 0.6074], ["C", 0.335, 0.0012, 0.6073], ["C", 0.1688, 0.1669, 0.6085], ["C", 0.3375, 0.4996, 0.6075], ["C", 0.5001, 0.833, 0.6072], ["C", 0.5042, 0.3336, 0.6068], ["C", 0.668, 0.6676, 0.6075], ["C", 0.8368, 0.0011, 0.6076], ["C", 0.6694, 0.1657, 0.6074], ["C", 0.8361, 0.4995, 0.6068], ["C", 0.0024, 0.833, 0.6074], ["C", 0.0024, 0.3335, 0.6067], ["Si", 0.1659, 0.667, 0.5644], ["Si", 0.3334, 0.0002, 0.5644], ["Si", 0.1669, 0.1666, 0.5648], ["Si", 0.3345, 0.4998, 0.5645], ["Si", 0.4999, 0.8332, 0.5642], ["Si", 0.501, 0.3335, 0.5644], ["Si", 0.6665, 0.6665, 0.5646], ["Si", 0.8342, 0.0003, 0.5646], ["Si", 0.6671, 0.1666, 0.5645], ["Si", 0.8338, 0.4997, 0.5644], ["Si", 0.0004, 0.8331, 0.5646], ["Si", 0.0001, 0.333, 0.5642], ["C", 0.1667, 0.5, 0.5501], ["C", 0.3333, 0.8333, 0.5501], ["C", 0.1667, 1.0, 0.5501], ["C", 0.3333, 0.3333, 0.5501], ["C", 0.5, 0.6667, 0.5501], ["C", 0.5, 0.1667, 0.5501], ["C", 0.6667, 0.5, 0.5501], ["C", 0.8333, 0.8333, 0.5501], ["C", 0.6667, 1.0, 0.5501], ["C", 0.8333, 0.3333, 0.5501], ["C", 0.0, 0.6667, 0.5501], ["C", 0.0, 0.1667, 0.5501], ["Si", 0.1667, 0.5, 0.5072], ["Si", 0.3333, 0.8333, 0.5072], ["Si", 0.1667, 1.0, 0.5072], ["Si", 0.3333, 0.3333, 0.5072], ["Si", 0.5, 0.6667, 0.5072], ["Si", 0.5, 0.1667, 0.5072], ["Si", 0.6667, 0.5, 0.5072], ["Si", 0.8333, 0.8333, 0.5072], ["Si", 0.6667, 1.0, 0.5072], ["Si", 0.8333, 0.3333, 0.5072], ["Si", 0.0, 0.6667, 0.5072], ["Si", 0.0, 0.1667, 0.5072], ["C", 0.1667, 0.6667, 0.4929], ["C", 0.3333, 0.0, 0.4929], ["C", 0.1667, 0.1667, 0.4929], ["C", 0.3333, 0.5, 0.4929], ["C", 0.5, 0.8333, 0.4929], ["C", 0.5, 0.3333, 0.4929], ["C", 0.6667, 0.6667, 0.4929], ["C", 0.8333, 0.0, 0.4929], ["C", 0.6667, 0.1667, 0.4929], ["C", 0.8333, 0.5, 0.4929], ["C", 0.0, 0.8333, 0.4929], ["C", 0.0, 0.3333, 0.4929], ["Si", 0.1667, 0.6667, 0.4501], ["Si", 0.3333, 0.0, 0.4501], ["Si", 0.1667, 0.1667, 0.4501], ["Si", 0.3333, 0.5, 0.4501], ["Si", 0.5, 0.8333, 0.4501], ["Si", 0.5, 0.3333, 0.4501], ["Si", 0.6667, 0.6667, 0.4501], ["Si", 0.8333, 0.0, 0.4501], ["Si", 0.6667, 0.1667, 0.4501], ["Si", 0.8333, 0.5, 0.4501], ["Si", 0.0, 0.8333, 0.4501], ["Si", 0.0, 0.3333, 0.4501], ["C", 1.0, 0.5, 0.436], ["C", 0.1667, 0.8333, 0.436], ["C", 0.0, 0.0, 0.436], ["C", 0.1667, 0.3333, 0.436], ["C", 0.3333, 0.6667, 0.436], ["C", 0.3333, 0.1667, 0.436], ["C", 0.5, 0.5, 0.436], ["C", 0.6667, 0.8333, 0.436], ["C", 0.5, 1.0, 0.436], ["C", 0.6667, 0.3333, 0.436], ["C", 0.8333, 0.6667, 0.436], ["C", 0.8333, 0.1667, 0.436], ["Si", 1.0, 0.5, 0.393], ["Si", 0.1667, 0.8333, 0.393], ["Si", 0.0, 0.0, 0.393], ["Si", 0.1667, 0.3333, 0.393], ["Si", 0.3333, 0.6667, 0.393], ["Si", 0.3333, 0.1667, 0.393], ["Si", 0.5, 0.5, 0.393], ["Si", 0.6667, 0.8333, 0.393], ["Si", 0.5, 1.0, 0.393], ["Si", 0.6667, 0.3333, 0.393], ["Si", 0.8333, 0.6667, 0.393], ["Si", 0.8333, 0.1667, 0.393], ["C", 0.1667, 0.6667, 0.3787], ["C", 0.3333, 0.0, 0.3787], ["C", 0.1667, 0.1667, 0.3787], ["C", 0.3333, 0.5, 0.3787], ["C", 0.5, 0.8333, 0.3787], ["C", 0.5, 0.3333, 0.3787], ["C", 0.6667, 0.6667, 0.3787], ["C", 0.8333, 0.0, 0.3787], ["C", 0.6667, 0.1667, 0.3787], ["C", 0.8333, 0.5, 0.3787], ["C", 0.0, 0.8333, 0.3787], ["C", 0.0, 0.3333, 0.3787], ["H", 0.1667, 0.6667, 0.3544], ["H", 0.3333, 0.0, 0.3544], ["H", 0.1667, 0.1667, 0.3544], ["H", 0.3333, 0.5, 0.3544], ["H", 0.5, 0.8333, 0.3544], ["H", 0.5, 0.3333, 0.3544], ["H", 0.6667, 0.6667, 0.3544], ["H", 0.8333, 0.0, 0.3544], ["H", 0.6667, 0.1667, 0.3544], ["H", 0.8333, 0.5, 0.3544], ["H", 0.0, 0.8333, 0.3544], ["H", 0.0, 0.3333, 0.3544], ["Si", 0.9968, 0.5005, 0.9998], ["Si", 0.1628, 0.8283, 0.9995], ["Si", 0.9988, 0.9991, 0.9998], ["Si", 0.1611, 0.3301, 0.0017], ["Si", 0.3332, 0.6666, 0.9985], ["Si", 0.3252, 0.1591, 0.9999], ["Si", 0.4994, 0.5023, 0.003], ["Si", 0.6661, 0.8372, 0.0005], ["Si", 0.497, 0.0005, 0.9991], ["Si", 0.659, 0.3312, 0.9992], ["Si", 0.8302, 0.6648, 0.9992], ["Si", 0.8314, 0.1724, 0.9996], ["C", 0.1656, 0.6654, 0.0136], ["C", 0.3291, 0.9961, 0.0141], ["C", 0.163, 0.1638, 0.0144], ["C", 0.3301, 0.499, 0.0148], ["C", 0.4988, 0.8343, 0.014], ["C", 0.4933, 0.3297, 0.0141], ["C", 0.6681, 0.6706, 0.0146], ["C", 0.8339, 0.0034, 0.0132], ["C", 0.6627, 0.1673, 0.0138], ["C", 0.8279, 0.4977, 0.0135], ["C", 0.9972, 0.8313, 0.0136], ["C", 0.9977, 0.3352, 0.0147], ["Si", 0.1669, 0.6666, 0.0567], ["Si", 0.3326, 0.9989, 0.0569], ["Si", 0.1661, 0.1658, 0.0572], ["Si", 0.3324, 0.5001, 0.0573], ["Si", 0.4996, 0.8336, 0.0568], ["Si", 0.4984, 0.3317, 0.0571], ["Si", 0.6677, 0.668, 0.0573], ["Si", 0.8337, 0.0008, 0.0567], ["Si", 0.6658, 0.1668, 0.0567], ["Si", 0.8321, 0.4993, 0.0567], ["Si", 0.9994, 0.8326, 0.0568], ["Si", 0.9995, 0.334, 0.0572], ["C", 0.1667, 0.5, 0.0712], ["C", 0.3333, 0.8333, 0.0712], ["C", 0.1667, 1.0, 0.0712], ["C", 0.3333, 0.3333, 0.0712], ["C", 0.5, 0.6667, 0.0712], ["C", 0.5, 0.1667, 0.0712], ["C", 0.6667, 0.5, 0.0712], ["C", 0.8333, 0.8333, 0.0712], ["C", 0.6667, 1.0, 0.0712], ["C", 0.8333, 0.3333, 0.0712], ["C", 0.0, 0.6667, 0.0712], ["C", 0.0, 0.1667, 0.0712], ["Si", 0.1667, 0.5, 0.1142], ["Si", 0.3333, 0.8333, 0.1142], ["Si", 0.1667, 1.0, 0.1142], ["Si", 0.3333, 0.3333, 0.1142], ["Si", 0.5, 0.6667, 0.1142], ["Si", 0.5, 0.1667, 0.1142], ["Si", 0.6667, 0.5, 0.1142], ["Si", 0.8333, 0.8333, 0.1142], ["Si", 0.6667, 1.0, 0.1142], ["Si", 0.8333, 0.3333, 0.1142], ["Si", 0.0, 0.6667, 0.1142], ["Si", 0.0, 0.1667, 0.1142], ["C", 0.1667, 0.6667, 0.1285], ["C", 0.3333, 0.0, 0.1285], ["C", 0.1667, 0.1667, 0.1285], ["C", 0.3333, 0.5, 0.1285], ["C", 0.5, 0.8333, 0.1285], ["C", 0.5, 0.3333, 0.1285], ["C", 0.6667, 0.6667, 0.1285], ["C", 0.8333, 0.0, 0.1285], ["C", 0.6667, 0.1667, 0.1285], ["C", 0.8333, 0.5, 0.1285], ["C", 0.0, 0.8333, 0.1285], ["C", 0.0, 0.3333, 0.1285], ["Si", 0.1667, 0.6667, 0.1713], ["Si", 0.3333, 0.0, 0.1713], ["Si", 0.1667, 0.1667, 0.1713], ["Si", 0.3333, 0.5, 0.1713], ["Si", 0.5, 0.8333, 0.1713], ["Si", 0.5, 0.3333, 0.1713], ["Si", 0.6667, 0.6667, 0.1713], ["Si", 0.8333, 0.0, 0.1713], ["Si", 0.6667, 0.1667, 0.1713], ["Si", 0.8333, 0.5, 0.1713], ["Si", 0.0, 0.8333, 0.1713], ["Si", 0.0, 0.3333, 0.1713], ["C", 1.0, 0.5, 0.1854], ["C", 0.1667, 0.8333, 0.1854], ["C", 0.0, 0.0, 0.1854], ["C", 0.1667, 0.3333, 0.1854], ["C", 0.3333, 0.6667, 0.1854], ["C", 0.3333, 0.1667, 0.1854], ["C", 0.5, 0.5, 0.1854], ["C", 0.6667, 0.8333, 0.1854], ["C", 0.5, 1.0, 0.1854], ["C", 0.6667, 0.3333, 0.1854], ["C", 0.8333, 0.6667, 0.1854], ["C", 0.8333, 0.1667, 0.1854], ["Si", 1.0, 0.5, 0.2284], ["Si", 0.1667, 0.8333, 0.2284], ["Si", 0.0, 0.0, 0.2284], ["Si", 0.1667, 0.3333, 0.2284], ["Si", 0.3333, 0.6667, 0.2284], ["Si", 0.3333, 0.1667, 0.2284], ["Si", 0.5, 0.5, 0.2284], ["Si", 0.6667, 0.8333, 0.2284], ["Si", 0.5, 1.0, 0.2284], ["Si", 0.6667, 0.3333, 0.2284], ["Si", 0.8333, 0.6667, 0.2284], ["Si", 0.8333, 0.1667, 0.2284], ["C", 0.1667, 0.6667, 0.2427], ["C", 0.3333, 0.0, 0.2427], ["C", 0.1667, 0.1667, 0.2427], ["C", 0.3333, 0.5, 0.2427], ["C", 0.5, 0.8333, 0.2427], ["C", 0.5, 0.3333, 0.2427], ["C", 0.6667, 0.6667, 0.2427], ["C", 0.8333, 0.0, 0.2427], ["C", 0.6667, 0.1667, 0.2427], ["C", 0.8333, 0.5, 0.2427], ["C", 0.0, 0.8333, 0.2427], ["C", 0.0, 0.3333, 0.2427], ["H", 0.1667, 0.6667, 0.2669], ["H", 0.3333, 0.0, 0.2669], ["H", 0.1667, 0.1667, 0.2669], ["H", 0.3333, 0.5, 0.2669], ["H", 0.5, 0.8333, 0.2669], ["H", 0.5, 0.3333, 0.2669], ["H", 0.6667, 0.6667, 0.2669], ["H", 0.8333, 0.0, 0.2669], ["H", 0.6667, 0.1667, 0.2669], ["H", 0.8333, 0.5, 0.2669], ["H", 0.0, 0.8333, 0.2669], ["H", 0.0, 0.3333, 0.2669], ["Al", 0.4621, 0.1843, 0.8431], ["O", 0.1762, 0.4595, 0.7641], ["Zr", 0.1182, 0.0922, 0.7469], ["Zr", 0.5265, 0.1781, 0.6892], ["O", 0.6624, 0.8633, 0.7929], ["O", 0.3978, 0.9884, 0.7165], ["Al", 0.6948, 0.5203, 0.6805], ["Al", 0.2127, 0.8519, 0.7881], ["Al", 0.3269, 0.451, 0.7706], ["O", 0.636, 0.4507, 0.7833], ["O", 0.6789, 0.2132, 0.9099], ["O", 0.1911, 0.7779, 0.8239], ["O", 0.4096, 0.5343, 0.8048], ["N", 0.6967, 0.1489, 0.7093], ["O", 0.8307, 0.6564, 0.6574], ["O", 0.0071, 0.9917, 0.9617], ["Zr", 0.8871, 0.7147, 0.8659], ["O", 0.3176, 0.277, 0.7646], ["O", 0.1888, 0.658, 0.7055], ["O", 0.5104, 0.518, 0.9664], ["O", 0.178, 0.8505, 0.66], ["O", 0.8429, 0.1766, 0.6593], ["O", 0.1742, 0.3491, 0.6587], ["O", 0.5293, 0.8469, 0.9062], ["O", 0.5479, 0.3243, 0.869], ["O", 0.9661, 0.4066, 0.9074], ["Zr", 0.0062, 0.5909, 0.7304], ["O", 0.4076, 0.9312, 0.7827], ["Al", 0.2297, 0.907, 0.8725], ["O", 0.9057, 0.3946, 0.7614], ["O", 0.1355, 0.2563, 0.7215], ["Zr", 0.7576, 0.9974, 0.6903], ["O", 0.7238, 0.6921, 0.8375], ["Zr", 0.6511, 0.6596, 0.7936], ["O", 0.4855, 0.3309, 0.7118], ["Zr", 0.9996, 0.6333, 0.9282], ["Al", 0.4995, 0.8392, 0.9451], ["O", 0.8094, 0.479, 0.7068], ["Al", 0.8325, 0.7736, 0.7261], ["O", 0.6492, 0.6844, 0.9144], ["Zr", 0.3496, 0.3429, 0.8777], ["O", 0.9597, 0.0488, 0.82], ["O", 0.2427, 0.4547, 0.9012], ["Al", 0.5105, 0.6409, 0.7166], ["N", 0.4951, 0.0005, 0.9598], ["Al", 0.0808, 0.384, 0.8789], ["O", 0.1159, 0.7159, 0.8825], ["O", 0.1187, 0.235, 0.8705], ["O", 0.1628, 0.5109, 0.8473], ["Al", 0.5048, 0.3498, 0.7531], ["N", 0.3501, 0.6682, 0.9598], ["O", 0.0997, 0.7207, 0.7634], ["Al", 0.3446, 0.581, 0.8358], ["Al", 0.843, 0.2309, 0.926], ["Al", 0.028, 0.3237, 0.7454], ["N", 0.5418, 0.8349, 0.7163], ["Al", 0.8305, 0.0324, 0.7907], ["O", 0.881, 0.9564, 0.7189], ["Zr", 0.3213, 0.4738, 0.9419], ["O", 0.8341, 0.1929, 0.9637], ["O", 0.8241, 0.8736, 0.8813], ["N", 0.8883, 0.539, 0.842], ["O", 0.8129, 0.7493, 0.7651], ["O", 0.1476, 0.8209, 0.9615], ["Al", 0.8436, 0.3416, 0.6842], ["Zr", 0.7328, 0.3261, 0.7871], ["Zr", 0.9033, 0.0838, 0.8644], ["O", 0.676, 0.6488, 0.7062], ["O", 0.6927, 0.9824, 0.8504], ["Zr", 0.295, 0.3024, 0.6899], ["O", 0.9964, 0.839, 0.9169], ["Zr", 0.5386, 0.965, 0.8207], ["O", 0.0015, 0.9872, 0.6596], ["O", 0.3373, 0.5104, 0.7019], ["O", 0.448, 0.5492, 0.8634], ["Zr", 0.371, 0.8232, 0.6894], ["O", 0.4445, 0.7667, 0.8405], ["N", 0.8136, 0.5487, 0.9012], ["O", 0.306, 0.1264, 0.9625], ["O", 0.9926, 0.5132, 0.963], ["O", 0.8236, 0.659, 0.9612], ["N", 0.6795, 0.3343, 0.6608], ["O", 0.6676, 0.8508, 0.6578], ["O", 0.5658, 0.2185, 0.7574], ["Zr", 0.7693, 0.3676, 0.871], ["O", 0.6231, 0.2088, 0.8266], ["Zr", 0.8308, 0.8828, 0.9292], ["O", 0.499, 0.5517, 0.7519], ["Al", 0.0811, 0.9112, 0.6835], ["O", 0.303, 0.1919, 0.8372], ["O", 0.1585, 0.9912, 0.7877], ["Zr", 0.5952, 0.7715, 0.8734], ["O", 0.0062, 0.3911, 0.7086], ["O", 0.6687, 0.853, 0.9624], ["O", 0.1601, 0.3255, 0.9647], ["O", 0.0051, 0.482, 0.6585], ["O", 0.2826, 0.0104, 0.9087], ["Al", 0.1535, 0.97, 0.941], ["Al", 0.0864, 0.6244, 0.8441], ["O", 0.5159, 0.4843, 0.6596], ["Zr", 0.5619, 0.0149, 0.7452], ["O", 0.9657, 0.1465, 0.7646], ["Al", 0.1686, 0.5019, 0.6821], ["O", 0.8721, 0.0876, 0.9125], ["O", 0.6337, 0.3301, 0.9616], ["O", 0.8961, 0.2696, 0.8599], ["O", 0.1937, 0.0654, 0.7076], ["O", 0.9892, 0.7773, 0.7122], ["O", 0.0834, 0.9224, 0.8547], ["N", 0.4291, 0.3529, 0.9191], ["O", 0.4926, 0.9995, 0.6585], ["Al", 0.1295, 0.0475, 0.8239], ["O", 0.3511, 0.1789, 0.659], ["Zr", 0.6385, 0.5028, 0.9317], ["Zr", 0.4851, 0.1459, 0.9323], ["O", 0.4007, 0.003, 0.853], ["O", 0.3161, 0.6575, 0.6571], ["O", 0.7121, 0.1098, 0.7855]]}, "definitions": "The barrier for holes is the channel's valence edge less the insulator's, and that for electrons is the insulator's conduction edge less the channel's. By our own rule, the glass's valence edge passes over one filled level for every 20 anions, which in oxides usually puts it 0.2 to 0.7 eV under the highest, and with nitrogen can put it further. Its conduction edge passes over up to as many empty levels that are spread over fewer than ten atoms.", "run_times": ["r²SCAN and HSE06 on the channel's crystal (8 atoms): 8 s on 16 vCPUs (Intel Xeon).", "melt, quench and vibrations of the glass with PET-MAD, 6 runs (112 atoms): 887 to 1,583 s each on 4 vCPUs (AMD EPYC, Intel Xeon).", "r²SCAN relaxation of the glass in the DFT code, 6 runs (112 atoms): 114 to 957 s each on 16 vCPUs (AMD EPYC).", "levels of the glass in the DFT code, once with HSE06 and twice with dielectric-dependent PBE0, 6 runs (112 atoms): 192 to 459 s each on 16 vCPUs (AMD EPYC, Intel Xeon).", "melt and quench of the insulator on the channel with PET-MAD, 10 runs (286 atoms): 1,195 to 3,772 s each on 16 vCPUs (AMD EPYC).", "r²SCAN relaxation of the stack in the DFT code, 10 runs (382 atoms): 178 to 679 s each on 16 vCPUs (AMD EPYC, Intel Xeon)."]}